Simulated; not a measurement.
{"formula": "Mn3Si", "space_group": "I4/mmm", "property": "electric field gradients and quadrupole couplings", "method": {"name": "r²SCAN", "program": "dft", "known_error": "In our tests on 74 crystals, none a known magnet or with a U, 83 quadrupole couplings lay typically 10% from the measured ones, but small ones can be far off, and in four salts with nearly degenerate d orbitals Fe's Mössbauer splittings were mostly 1.6 to 3 times too large."}, "notes": ["The gradients are for atoms at rest. Vzz is the tensor's principal value of largest size. A coupling is the size of eQVzz/h, for the isotope's tabulated quadrupole moment Q (Stone, IAEA, INDC(NDS)-0833, 2021). A site's number counts its element's sites in the structure's order.", "The gradients are those of the magnetic state, whose order, uneven filling of the orbitals or slight distortion can give a site a gradient or an asymmetry that the structure's symmetry forbids. Where it makes a site's atoms differ, the largest is given. An NQR line leaves out the hyperfine field of that order, which would split it.", "The remaining notes are on the crystal's structure and ground state.", "r²SCAN can give a metal moments that are too large, or that the real one lacks, and can choose the wrong order.", "r²SCAN's large moments on Mn made several metals' volumes over 5% too large in our tests."], "caution": "Some of these results are doubtful; see the notes after them.", "structure": {"cell": {"a": 3.692, "c": 7.059}, "sites": [["Mn", "2a", 0, 0, 0], ["Mn", "4d", 0, 0.5, 0.25], ["Si", "2b", 0, 0, 0.5]], "relaxed_in": "r²SCAN", "starting_structure": "a calculated one from the Alexandria database"}, "values": {"sites": {"Mn1": {"Vzz_1e21_V_per_m2": -2.32, "asymmetry": 0.0, "Vzz_axis": "along c", "isotope": "55Mn", "quadrupole_coupling_size_MHz": 18.5, "highest_NQR_line_MHz": 5.56}, "Mn2": {"Vzz_1e21_V_per_m2": 3.05, "asymmetry": 0.0, "Vzz_axis": "along c", "isotope": "55Mn", "quadrupole_coupling_size_MHz": 24.3, "highest_NQR_line_MHz": 7.29}, "Si": {"Vzz_1e21_V_per_m2": -0.71, "asymmetry": 0.0}}}, "ground_state": {"method": "r²SCAN", "program": "dft", "energy_above_hull_meV_per_atom": 0, "magnetic_order": "ferrimagnetic"}, "notes_on_the_results": {"notes": ["By Löwdin's projections, Mn1's d orbitals hold 5.66 electrons, and dxy + dx²−y² − (dxz + dyz)/2 − dz² is −0.01, with z along the axis of Vzz; Mn2's d orbitals hold 5.93 electrons, and dxy + dx²−y² − (dxz + dyz)/2 − dz² is +0.08, with z along the axis of Vzz. These counts move charge from anions to cations, so they compare only between sites with like neighbours, and to about 0.03 electron. A positive imbalance makes Vzz more positive, but uneven p orbitals, which aren't counted, often outweigh it.", "At Si, a coarser mesh of k-points may change the gradient by up to a quarter, or by 0.04 × 10²¹ V/m² where it is small.", "The remaining notes are on the crystal's structure and ground state.", "The crystal's relaxation moved far from the starting structure.", "The crystal's relaxation began in space group Immm with 4 atoms in the primitive cell, and ended within 0.03 Å of the higher symmetry of space group I4/mmm."]}, "run_times": {"this_property": ["r²SCAN single point with electric field gradients, 2 runs (4 atoms, spin-polarised): 29 s (8,192 k-points) and 63 s (21,296 k-points) on 16 vCPUs (AMD EPYC).", "r²SCAN single point (4 atoms, 4,500 k-points, spin-polarised): 78 s on 4 vCPUs (Intel Xeon).", "Together these used 30 vCPU-minutes."]}}